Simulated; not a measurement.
{"formula": "BaCdSb", "space_group": "C2/m", "property": "refractive index and optical absorption", "method": {"name": "r²SCAN+rVV10 by independent particles, moved to HSE06's gap, without excitons, local fields, phonons or spin–orbit coupling", "program": "dft", "known_error": "In our tests on 54 crystals with direct gaps over 1.2 eV, it missed the refractive index measured below the gap by 3% on average, while Abbe numbers were about a quarter too high, and absorption near the edge was often only half the measured."}, "notes": ["If p, d or f levels of Sb form a band edge, spin–orbit coupling mixes them, which can brighten a weak or forbidden transition, though not one that parity forbids, and can shrink the spread between polarisations.", "Coordinates of k are in the reciprocal axes of the conventional cell.", "The remaining notes are on the crystal's structure and ground state.", "Without spin–orbit coupling, a narrow gap in r²SCAN+rVV10 of a compound of Sb, Te, Hg or Tl can be too wide as well as too narrow."], "caution": "Some of these results are doubtful; see the notes after them.", "structure": {"cell": {"a": 11.745, "b": 4.965, "c": 7.377, "beta": 99.63}, "sites": [["Ba", "4i", 0.122, 0, 0.2754], ["Cd", "4i", 0.392, 0, 0.0671], ["Sb", "4i", 0.1756, 0, 0.7615]], "relaxed_in": "r²SCAN+rVV10", "starting_structure": "a calculated one from the Alexandria database"}, "values": {"refractive_index_at_long_wavelengths": 3.49, "electronic_permittivity": 12.2, "refractive_index_at_589_nm": 4.74, "refractive_index_at_589_nm_by_polarisation": {"at 16° from c": 3.93, "along b": 5.07, "at 25° from a": 5.17}, "birefringence_at_long_wavelengths": 0.39, "birefringence_at_589_nm": 1.24, "abbe_number": null, "onset_of_direct_absorption_at_1_per_μm_eV": 1.17, "onset_above_band_gap_eV": 0.46, "onset_of_direct_absorption_at_10_per_μm_eV": 1.72, "direct_absorption_at_589_nm_per_μm": 33, "efficiency_of_an_ideal_solar_cell_0.5_μm_thick_by_direct_absorption_percent": 16.4}, "ground_state": {"method": "r²SCAN+rVV10", "program": "dft", "energy_above_hull_meV_per_atom": 28, "magnetic_order": "none"}, "notes_on_the_results": {"notes": ["Every transition is moved up by 0.19 eV, which makes the least direct gap 1.11 eV, as in HSE06. The band gap in HSE06 is 0.71 eV, and without phonons nothing is absorbed between the two.", "The transition across r²SCAN+rVV10's least direct gap, at the zone-boundary point k = (1, 0, −0.5), is weak: its Kane energy 2|p|²/m is 0.52 eV, as a mean over polarisations. The first transition at that point whose mean Kane energy is 1 eV or more lies 0.63 eV higher.", "Some polarisation reaches 1 per μm at 1.12 eV, and at 1.26 eV all of them do, a spread of 0.14 eV. The first polarisation lies nearly perpendicular to the bc plane and the last along b, 90° apart.", "Up to 8 eV, the mean ε₂, smoothed by 0.1 eV, has a peak of 17 at 2.8 eV.", "Light of 589 nm lies above the direct gap, so the index there is the real part of a complex one, which we haven't tested and which can change fast with the wavelength. The mean index doesn't rise from 656 nm to 486, where it is 4.53 and 3.74, so it has no Abbe number.", "Sunlight (AM1.5G) offers 60.1 mA/cm² above the band gap of 0.71 eV, of which a film 500 nm thick on a mirror, with no reflection at its front, absorbs 41.9 by direct transitions. With only the radiative loss of a perfect absorber with that gap, a film's efficiency would be 16.4%. With so indirect a gap a real film also absorbs with a phonon's help, as silicon does, and could be far more efficient.", "Spin–orbit coupling, which is left out, narrows the least direct gap by 0.05 eV, and may move the onsets by as much.", "The onsets share the error of HSE06's gap. In our tests on 27 semiconductors to which it gave under 1 eV, HSE06 missed the measured gap by 0.2 eV on average."]}, "run_times": {"this_property": ["HSE06 single point with band energies (6 atoms, 72 k-points, bands at 6 k-points): 37 s on 16 vCPUs (Intel Xeon).", "r²SCAN+rVV10 single point with independent-particle optics (6 atoms, 162 k-points, 92 bands, k·p interpolation between the k-points): 73 s on 4 vCPUs (Intel Xeon).", "r²SCAN+rVV10 single point with independent-particle optics (6 atoms, 162 k-points, 1 k-point for the optics, 21 empty bands): 39 s on 4 vCPUs (Intel Xeon).", "Together these used 17 vCPU-minutes."]}}